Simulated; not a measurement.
{"formula": "Mg2Pd5Ag", "space_group": "I4/mmm", "property": "orbital make-up of the electronic states", "method": {"name": "r²SCAN, with Löwdin's projections of the states", "program": "our DFT code", "known_error": "In our tests on 61 crystals, our DFT code and VASP agreed within 0.05 eV on a centre and 1 point on a share nine times in ten, but another choice of orbitals often changes a share by 10 to 60% of itself, and typically moves a centre by 0.1 eV, or by 0.3 for an early metal's d and 0.7 for a metal's p."}, "notes": ["Our DFT code projects the states on free atoms' orbitals, made orthogonal by Löwdin's method, and our own script averages over energy, so counts and shares are approximate.", "A shell's centre is the mean energy of the middle 80% of its filled states, over all its element's atoms, and its marks are the means around their 10% and 90% points. Its count includes its share of the bonds, so a formally empty shell has one too.", "Energies are from the Fermi level, and states are counted down to −12 eV. A shell may have gaps between its marks, so its centre is a mean and needn't be a level. Weight in a distant band can pull a mark far out, and the centre too.", "Densities of states are of both spins, and are converged to about 5%, except beside narrow peaks and in dips. Those at the Fermi level are averaged over about 0.1 eV, so beside a steep edge they take in its tail.", "The rest of the states lies in shells that aren't named, such as most elements' outer s, or in no orbital, as between the atoms. Most metals' empty p shells aren't projected on, so their neighbours' counts and shares take in part of that weight."], "values": {"filled_shells": {"Pd 4d": {"electrons_per_atom": 9.5, "centre_eV": -2.42, "lower_mark_eV": -4.2, "upper_mark_eV": -0.8}, "Ag 4d": {"electrons_per_atom": 9.9, "centre_eV": -4.66, "lower_mark_eV": -5.3, "upper_mark_eV": -2.3}}, "states_at_the_fermi_level_per_eV_per_atom": 0.68, "mean_states_per_eV_per_atom_in_ranges_from_the_fermi_level": {"−1.5 to 0 eV": 1.23, "−0.3 to 0 eV": 0.75, "0 to 0.3 eV": 0.45, "0 to 1.5 eV": 0.25}, "shares_at_the_fermi_level_percent": {"Pd 4d": 71, "Ag 4d": 1, "the rest": 28}, "states_at_the_fermi_level_per_eV_per_atom_of_its_element": {"Pd 4d": 0.78, "Ag 4d": 0.055}}, "structure": {"cell": {"a": 5.69, "c": 7.659}, "sites": [["Mg", "4c", 0, 0.5, 0], ["Pd", "2a", 0, 0, 0], ["Pd", "8f", 0.25, 0.25, 0.25], ["Ag", "2b", 0, 0, 0.5]], "relaxed_in": "r²SCAN", "starting_structure": "a calculated one from the Alexandria database"}, "ground_state": {"method": "r²SCAN", "program": "our DFT code", "energy_above_hull_meV_per_atom": 19, "magnetic_order": "none"}, "notes_on_the_results": {"notes": ["Within 1.5 eV of the Fermi level the density of states, per eV and atom and averaged over about 0.1 eV, is highest (2.11) at the lower end of that range. Within 1.5 eV of the Fermi level it is lowest (0.16) at +1.40 eV."]}, "run_times": {"this_property": ["Our DFT code, r²SCAN single point with density of states (8 atoms, 9×9×9 k-mesh, 16×16×16 k-mesh for the density of states): 18 s on 16 vCPUs (AMD EPYC)."]}}